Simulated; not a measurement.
{"formula": "Sr2ScCrAsO3", "space_group": "P4/nmm", "property": "electric field gradients and quadrupole couplings", "method": {"name": "r²SCAN", "program": "dft", "known_error": "In our tests on 74 crystals, none a known magnet or with a U, 83 quadrupole couplings lay typically 10% from the measured ones, but small ones can be far off, and in four salts with nearly degenerate d orbitals Fe's Mössbauer splittings were mostly 1.6 to 3 times too large."}, "notes": ["The gradients are for atoms at rest. Vzz is the tensor's principal value of largest size. A coupling is the size of eQVzz/h, for the isotope's tabulated quadrupole moment Q (Stone, IAEA, INDC(NDS)-0833, 2021). A site's number counts its element's sites in the structure's order.", "The gradients are those of the magnetic state, whose order, uneven filling of the orbitals or slight distortion can give a site a gradient or an asymmetry that the structure's symmetry forbids. Where it makes a site's atoms differ, the largest is given. An NQR line leaves out the hyperfine field of that order, which would split it.", "The remaining notes are on the crystal's structure and ground state.", "Without a U, r²SCAN can turn an insulating oxide or halide with moments into a metal.", "r²SCAN can give a metal moments that are too large, or that the real one lacks, and can choose the wrong order."], "structure": {"origin_choice": 2, "cell": {"a": 4.063, "c": 16.152}, "sites": [["Sr", "2c", 0.25, 0.25, 0.1967], ["Sr", "2c", 0.25, 0.25, 0.4162], ["Sc", "2c", 0.25, 0.25, 0.6873], ["Cr", "2a", 0.75, 0.25, 0], ["As", "2c", 0.25, 0.25, 0.9049], ["O", "2c", 0.25, 0.25, 0.565], ["O", "4f", 0.75, 0.25, 0.2927]], "relaxed_in": "r²SCAN", "starting_structure": "a calculated one from the Open Quantum Materials Database"}, "values": {"sites": {"Sr1": {"Vzz_1e21_V_per_m2": -0.78, "asymmetry": 0.0, "isotope": "87Sr", "quadrupole_coupling_size_MHz": 5.77, "highest_NQR_line_MHz": 0.961}, "Sr2": {"Vzz_1e21_V_per_m2": -7.51, "asymmetry": 0.0, "isotope": "87Sr", "quadrupole_coupling_size_MHz": 55.4, "highest_NQR_line_MHz": 9.23}, "Sc": {"Vzz_1e21_V_per_m2": 5.98, "asymmetry": 0.0, "isotope": "45Sc", "quadrupole_coupling_size_MHz": 31.8, "highest_NQR_line_MHz": 6.81}, "Cr": {"Vzz_1e21_V_per_m2": 1.46, "asymmetry": 0.0, "isotope": "53Cr", "quadrupole_coupling_size_MHz": 5.29, "highest_NQR_line_MHz": 2.65}, "As": {"Vzz_1e21_V_per_m2": -1.67, "asymmetry": 0.0, "Vzz_axis": "along c", "isotope": "75As", "quadrupole_coupling_size_MHz": 12.5, "highest_NQR_line_MHz": 6.27}, "O1": {"Vzz_1e21_V_per_m2": -2.98, "asymmetry": 0.0, "isotope": "17O", "quadrupole_coupling_size_MHz": 1.85, "highest_NQR_line_MHz": 0.554}, "O2": {"Vzz_1e21_V_per_m2": 2.15, "asymmetry": 0.35, "isotope": "17O", "quadrupole_coupling_size_MHz": 1.33, "highest_NQR_line_MHz": 0.39}}}, "ground_state": {"method": "r²SCAN", "program": "dft", "energy_above_hull_meV_per_atom": 0, "magnetic_order": "antiferromagnetic"}, "notes_on_the_results": {"notes": ["By Löwdin's projections, As's p orbital along the axis of Vzz holds 1.36 electrons, and the two across it 1.33 each on average. These counts move charge from anions to cations, so they compare only between sites with like neighbours, and to about 0.03 electron. In our tests an imbalance of under 0.2 electron followed the gradient poorly.", "At Sr1, Sr2, Sc, Cr, O1 and O2, a coarser mesh of k-points may change the gradient by up to a quarter, or by 0.04 × 10²¹ V/m² where it is small."]}, "run_times": {"this_property": ["r²SCAN single point with electric field gradients, 2 runs (16 atoms, spin-polarised): 35 s (324 k-points) and 53 s (726 k-points) on 16 vCPUs (AMD EPYC).", "r²SCAN single point (16 atoms, 324 k-points, spin-polarised): 43 s on 16 vCPUs (AMD EPYC).", "Together these used 35 vCPU-minutes."]}}